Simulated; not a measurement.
{"material": "amorphous Sb₁₈Te₈₂", "family": "selector and phase-change alloys", "design": {"base": "Te", "second": "Sb", "second_percent": 18, "third": null, "third_percent": 0, "fourth": null, "fourth_percent": 0}, "nominal_atomic_percent": {"Sb": 18.0, "Te": 82.0}, "method": "One cell of this glass. A learned potential (a NEP) made a melt of about 100 atoms at 1400 K. The DFT code then cooled it on r²SCAN+rVV10's own forces, from 1200 to 300 K at 14 K/ps under 0.3 GPa, at Γ, with large-core PAW datasets, a cutoff of 300 eV, a smearing of 0.15 eV, steps of 12 fs and a loose convergence of the electrons. It then relaxed the atoms and the volume at 0 K, with its usual datasets. One cell's values scatter about the glass's. The load was chosen to bring six trial glasses near their measured densities when a learned potential cooled them. So fast a quench leaves more disorder than a real glass has, and the composition may really crystallise or unmix. The DFT code calculated the cells in r²SCAN+rVV10 at Γ, without spin. A cell counts as relaxed if no force is over 0.15 eV/Å. A learned potential proposes how the ions follow a strain or a field, and directions in which it slides are pinned. That can leave one cell's modulus a fifth too high. The moduli are Voigt's averages, an upper bound. Neighbours are counted within 0.4 Å of the sum of their covalent radii but not across four-membered rings, and their means are over the atoms. The mean bond length averages each kind of bond's median. The formation energy is from the elements' crystals, in the same build and at the same cutoff but on their own k-meshes, with no correction. The electrons' responses are plain r²SCAN's. ε∞ and the Born charges are by perturbation theory, on a shifted 2×2×2 mesh. The spectrum is the DFT code's, of independent electrons on a 2×2×2 mesh, with the empty bands raised by HSE06's shift. Tauc's line is fitted where α is 100,000 to 400,000 per cm. The index is at 1550 nm, from that spectrum alone. The index leaves out the defects' absorption, below the Tauc gap or under 0.25 eV in r²SCAN. From that cut up to the foot of the range of Tauc's fit, or to 0.2 eV above the cut if that is higher, ε₂ is capped by a curve of Tauc's form, (1 − cut/E)², which is scaled to meet the spectrum there, so that ε₂ falls to zero with no step. That shape is a choice. The cut, and the share of ε₂ that the cap keeps, are the whole glass's. A nearly gapless cell's index can be a fifth from the others'. In plain r²SCAN this cell's gap is 0.63 eV at Γ, but 0.52 eV on the spectrum's mesh, so a gap at Γ overstates its band gap.", "check_against_measurements": "None of these values has been checked against measurements.", "atoms_in_the_cell": {"Sb": 18, "Te": 82}, "density_g_per_cm3": 5.757, "youngs_modulus_gpa": null, "mean_coordination": 2.36, "mean_bond_length_angstrom": 2.842, "formation_energy_ev_per_atom": 0.065, "refractive_index": 4.602, "tauc_gap_ev": 0.804, "bulk_modulus_gpa": null, "shear_modulus_gpa": null, "electronic_dielectric_constant": 18.294, "hse06_gap_between_levels_at_gamma_ev": 0.931, "failures": [], "structure_relaxed_by_dft": {"cubic_cell_side_angstrom": 15.397, "positions_angstrom": {"Sb": [[2.281, 10.019, 8.372], [0.692, 7.641, 2.114], [2.638, 4.053, 2.544], [5.674, 0.823, 10.637], [8.9, 13.872, 11.703], [8.727, 3.015, 0.483], [12.887, 7.702, 4.758], [2.647, 11.519, 12.235], [14.96, 13.732, 10.614], [6.067, 13.354, 3.491], [5.555, 4.057, 8.283], [10.106, 9.649, 1.957], [10.307, 5.338, 7.183], [10.258, 7.516, 11.296], [15.049, 8.262, 12.766], [11.237, 1.208, 10.167], [2.281, 0.268, 4.176], [14.514, 4.515, 7.022]], "Te": [[0.77, 7.872, 7.42], [13.158, 14.052, 3.709], [3.084, 5.459, 8.479], [13.919, 11.556, 7.089], [0.556, 5.498, 4.045], [12.151, 3.345, 1.027], [12.024, 1.477, 14.31], [15.357, 9.95, 4.55], [14.769, 1.546, 13.617], [0.319, 10.441, 10.802], [0.097, 13.788, 2.204], [2.711, 7.334, 5.197], [11.676, 5.094, 4.714], [7.399, 8.929, 2.375], [6.392, 4.69, 4.753], [6.3, 3.701, 11.109], [0.073, 13.738, 6.273], [8.637, 0.053, 9.394], [6.002, 12.25, 12.116], [1.902, 9.817, 14.819], [13.018, 13.482, 0.19], [6.37, 1.728, 1.399], [10.681, 6.697, 14.017], [8.443, 5.505, 1.716], [3.151, 1.507, 14.174], [4.106, 13.186, 10.216], [4.487, 9.407, 6.289], [10.543, 3.159, 12.172], [7.572, 8.39, 11.806], [4.2, 8.959, 10.233], [11.663, 14.538, 12.097], [6.084, 7.669, 7.874], [10.277, 13.019, 14.948], [8.84, 4.688, 10.363], [7.699, 0.399, 4.097], [14.943, 1.795, 6.375], [13.556, 1.711, 3.953], [9.687, 14.426, 5.514], [4.843, 1.374, 7.959], [9.699, 12.424, 2.18], [14.781, 4.632, 11.957], [10.272, 1.645, 2.348], [10.723, 9.476, 4.679], [4.612, 6.171, 3.046], [11.384, 10.167, 11.583], [7.775, 0.533, 13.346], [9.82, 9.188, 8.496], [9.447, 12.026, 8.65], [12.413, 8.614, 7.772], [4.74, 3.5, 15.362], [3.056, 6.995, 11.816], [11.014, 1.343, 6.432], [1.035, 3.679, 9.035], [8.75, 2.964, 6.779], [13.97, 11.309, 2.523], [2.352, 11.74, 4.807], [2.914, 12.35, 0.675], [13.302, 7.676, 1.724], [7.654, 11.549, 5.093], [4.123, 8.268, 14.085], [12.372, 4.173, 8.819], [0.336, 1.589, 2.152], [6.599, 10.471, 0.219], [12.693, 9.563, 13.963], [3.277, 2.229, 11.522], [4.356, 13.88, 5.664], [7.678, 6.986, 5.593], [5.958, 13.99, 14.262], [1.499, 14.349, 8.606], [3.669, 2.637, 4.799], [6.86, 12.068, 7.714], [4.052, 10.735, 2.786], [1.301, 5.816, 15.314], [1.491, 13.819, 13.453], [14.016, 5.642, 14.472], [3.634, 15.066, 1.774], [12.672, 13.253, 8.955], [8.584, 10.273, 13.655], [14.489, 11.94, 13.797], [14.511, 1.179, 10.894], [13.731, 6.903, 10.669], [7.958, 6.326, 14.54]]}}, "notes_on_the_results": {"why_null": "Values of youngs_modulus_gpa, bulk_modulus_gpa and shear_modulus_gpa that aren't known to be sound are left out."}, "run_times": ["melt and quench on a learned NEP in LAMMPS, and an anneal on PET-MAD-S 1.6, of which only 4 hot melts are used here, 6 runs (100 atoms): 757 to 1,033 s each on 4 vCPUs (AMD EPYC).", "r²SCAN+rVV10 dynamics in the DFT code, for one of a quench's four stages, 16 runs (100 atoms): 2,406 to 10,546 s each on 16 vCPUs (AMD EPYC, Intel Xeon).", "r²SCAN+rVV10 relaxation, 4 runs (100 atoms): 201 to 894 s each on 8 vCPUs (Intel Xeon).", "r²SCAN+rVV10 elastic constants in the DFT code, with the ions' moves proposed by the learned potential PET-MAD-S 1.6, 4 runs (100 atoms): 242 to 386 s each on 16 vCPUs (AMD EPYC, Intel Xeon).", "r²SCAN optical spectrum and HSE06 levels in the DFT code, 4 runs (100 atoms): 166 to 481 s each on 16 vCPUs (AMD EPYC, Intel Xeon).", "r²SCAN response to a field in the DFT code (100 atoms): 570 s on 16 vCPUs (Intel Xeon).", "r²SCAN+rVV10 force constants in the DFT code, along moves proposed by the learned potential PET-MAD-S 1.6 (100 atoms): 191 s on 16 vCPUs (AMD EPYC)."]}